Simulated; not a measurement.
{"formula": "CaLa3GaSi3", "space_group": "Pmm2", "property": "electric field gradients and quadrupole couplings", "method": {"name": "r²SCAN", "program": "dft", "known_error": "In our tests on 74 crystals, none a known magnet or with a U, 83 quadrupole couplings lay typically 10% from the measured ones, but small ones can be far off, and in four salts with nearly degenerate d orbitals Fe's Mössbauer splittings were mostly 1.6 to 3 times too large."}, "notes": ["The gradients are for atoms at rest. Vzz is the tensor's principal value of largest size. A coupling is the size of eQVzz/h, for the isotope's tabulated quadrupole moment Q (Stone, IAEA, INDC(NDS)-0833, 2021). A site's number counts its element's sites in the structure's order.", "The gradients are those of the magnetic state, whose order, uneven filling of the orbitals or slight distortion can give a site a gradient or an asymmetry that the structure's symmetry forbids. Where it makes a site's atoms differ, the largest is given. An NQR line leaves out the hyperfine field of that order, which would split it.", "The remaining notes are on the crystal's structure and ground state.", "r²SCAN can give a metal moments that are too large, or that the real one lacks, and can choose the wrong order."], "caution": "The crystal's structure or ground state is in some doubt; see the notes after the results.", "values": {"sites": {"Ca": {"Vzz_1e21_V_per_m2": -1.76, "asymmetry": 0.5, "isotope": "43Ca", "quadrupole_coupling_size_MHz": 1.74, "highest_NQR_line_MHz": 0.363}, "La1": {"Vzz_1e21_V_per_m2": 1.42, "asymmetry": 0.69, "isotope": "139La", "quadrupole_coupling_size_MHz": 7.06, "highest_NQR_line_MHz": 1.44}, "La2": {"Vzz_1e21_V_per_m2": 6.24, "asymmetry": 0.74, "isotope": "139La", "quadrupole_coupling_size_MHz": 31.1, "highest_NQR_line_MHz": 6.27}, "La3": {"Vzz_1e21_V_per_m2": -2.98, "asymmetry": 0.33, "isotope": "139La", "quadrupole_coupling_size_MHz": 14.8, "highest_NQR_line_MHz": 3.14}, "Ga": {"Vzz_1e21_V_per_m2": 4.2, "asymmetry": 0.08, "Vzz_axis": "along a", "isotope": "69Ga", "quadrupole_coupling_size_MHz": 17.4, "highest_NQR_line_MHz": 8.68}, "Si1": {"Vzz_1e21_V_per_m2": -3.29, "asymmetry": 0.66}, "Si2": {"Vzz_1e21_V_per_m2": -1.96, "asymmetry": 0.27}, "Si3": {"Vzz_1e21_V_per_m2": -3.42, "asymmetry": 0.7}}}, "structure": {"cell": {"a": 4.041, "b": 4.559, "c": 11.288}, "sites": [["Ca", "1a", 0, 0, 0], ["La", "1b", 0, 0.5, 0.4957], ["La", "1c", 0.5, 0, 0.277], ["La", "1d", 0.5, 0.5, 0.7788], ["Ga", "1d", 0.5, 0.5, 0.0649], ["Si", "1a", 0, 0, 0.7033], ["Si", "1b", 0, 0.5, 0.2035], ["Si", "1c", 0.5, 0, 0.572]], "relaxed_in": "r²SCAN", "starting_structure": "a calculated one, made by putting other elements into a structure from the Materials Project or the Crystallography Open Database and relaxing it with the learned potential PET-OMat"}, "ground_state": {"method": "r²SCAN", "program": "dft", "energy_above_hull_meV_per_atom": 32, "magnetic_order": "antiferromagnetic", "kind_of_order_is_decided_in_this_method": false}, "notes_on_the_results": {"notes": ["By Löwdin's projections, Ga's p orbital along the axis of Vzz holds 0.70 electrons, and the two across it 0.91 each on average. These counts move charge from anions to cations, so they compare only between sites with like neighbours, and to about 0.03 electron. In our tests such counts followed large changes of a gradient, but not always those of about 10%.", "At Ca, La1, La2, La3, Si1, Si2 and Si3, a coarser mesh of k-points may change the gradient by up to a quarter, or by 0.04 × 10²¹ V/m² where it is small.", "The remaining notes are on the crystal's structure and ground state.", "The magnetic order is undecided, since the lowest states are too close to rank with confidence."]}, "run_times": {"this_property": ["r²SCAN single point with electric field gradients, 2 runs (16 atoms, spin-polarised): 1.7 min (252 k-points) and 3.2 min (440 k-points) on 16 vCPUs (AMD EPYC).", "r²SCAN single point (16 atoms, 252 k-points, spin-polarised): 2.0 min on 16 vCPUs (AMD EPYC).", "Together these used 1.9 vCPU-hours."]}}